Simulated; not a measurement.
{"formula": "Cu2ZnGeSe2S2", "space_group": "Pmn2_1", "property": "infrared spectrum", "method": {"name": "r²SCAN, from the harmonic vibrations at Γ and the Born charges", "program": "dft", "known_error": "In our tests of r²SCAN on 200 measured infrared and Raman lines of 41 crystals, half of the frequencies were within 1.6% and nine in ten within 7%, soft ones worst, but no intensity was compared with a measurement."}, "notes": ["By symmetry, the optical modes are 10A2, seen in Raman spectra alone; and 13A1 + 9B1 + 13B2, seen in both Raman and infrared spectra.", "Only a few kinds of bond are examined in naming a mode's motion, so it may also stretch others.", "The lines are at their harmonic, transverse frequencies. Stability away from Γ wasn't calculated. Intensities are areas, averaged over directions and for a mole of the formula as it's written. A relative one has the largest as 100, and is null where symmetry forbids the line. Brackets give the direction of the field that is absorbed. Only the main shares of the kinetic energy are given.", "The remaining notes are on the crystal's structure and ground state.", "r²SCAN puts Cu's and Ag's filled d levels too high, so such a compound's gap is typically 0.6 to 1.1 eV too narrow, and can close."], "caution": "Some of these results are doubtful; see the notes after them.", "values": {"infrared_active_lines": 35, "strongest_line_cm-1": 263, "its_intensity_km_per_mol": 198, "total_intensity_km_per_mol": 1346, "highest_polar_longitudinal_frequency_cm-1": 374, "lines": [{"frequency_cm-1": 56, "symmetry": "A2", "relative_intensity": null, "raman_active": true, "kinetic_energy": "Se 49%, Zn 31%, Ge 19%"}, {"frequency_cm-1": 60, "symmetry": "A2", "relative_intensity": null, "raman_active": true, "kinetic_energy": "Cu 75%, S 19%"}, {"frequency_cm-1": 64, "symmetry": "A1 (∥ c)", "relative_intensity": 0, "raman_active": true, "kinetic_energy": "Cu 42%, Se 29%, Zn 16%"}, {"frequency_cm-1": 71, "symmetry": "B1 (∥ a)", "relative_intensity": 3, "raman_active": true, "kinetic_energy": "Cu 52%, Zn 21%, Se 19%"}, {"frequency_cm-1": 74, "symmetry": "A2", "relative_intensity": null, "raman_active": true, "kinetic_energy": "Cu 70%, Se 26%"}, {"frequency_cm-1": 77, "symmetry": "B1 (∥ a)", "relative_intensity": 0, "raman_active": true, "kinetic_energy": "Cu 69%, Se 20%"}, {"frequency_cm-1": 82, "symmetry": "B2 (∥ b)", "relative_intensity": 0, "raman_active": true, "kinetic_energy": "Cu 38%, Zn 31%, Se 23%"}, {"frequency_cm-1": 88, "symmetry": "A1 (∥ c)", "relative_intensity": 0, "raman_active": true, "kinetic_energy": "Zn 39%, Cu 20%"}, {"frequency_cm-1": 92, "symmetry": "A2", "relative_intensity": null, "raman_active": true, "kinetic_energy": "Cu 66%, Se 21%"}, {"frequency_cm-1": 93, "symmetry": "B2 (∥ b)", "relative_intensity": 0, "raman_active": true, "kinetic_energy": "Ge 31%, Cu 26%, Zn 16%"}, {"frequency_cm-1": 101, "symmetry": "B1 (∥ a)", "relative_intensity": 0, "raman_active": true, "kinetic_energy": "Cu 60%, Se 25%"}, {"frequency_cm-1": 103, "symmetry": "A1 (∥ c)", "relative_intensity": 0, "raman_active": true, "kinetic_energy": "Zn 31%, Ge 27%, Cu 21%"}, {"frequency_cm-1": 110, "symmetry": "B2 (∥ b)", "relative_intensity": 0, "raman_active": true, "kinetic_energy": "Zn 49%, Cu 17%, Ge 16%"}, {"frequency_cm-1": 113, "symmetry": "A1 (∥ c)", "relative_intensity": 1, "raman_active": true, "kinetic_energy": "Cu 50%, Ge 18%, Zn 17%"}, {"frequency_cm-1": 133, "symmetry": "B2 (∥ b)", "relative_intensity": 8, "raman_active": true, "kinetic_energy": "Cu 74%"}, {"frequency_cm-1": 135, "symmetry": "A2", "relative_intensity": null, "raman_active": true, "kinetic_energy": "Se 35%, Zn 24%, Cu 24%"}, {"frequency_cm-1": 142, "symmetry": "B2 (∥ b)", "relative_intensity": 1, "raman_active": true, "kinetic_energy": "Cu 57%, Se 22%"}, {"frequency_cm-1": 146, "symmetry": "B1 (∥ a)", "relative_intensity": 6, "raman_active": true, "kinetic_energy": "Cu 39%, Se 27%, Zn 24%"}, {"frequency_cm-1": 149, "symmetry": "A1 (∥ c)", "relative_intensity": 2, "raman_active": true, "kinetic_energy": "Cu 62%, Se 22%"}, {"frequency_cm-1": 174, "symmetry": "A1 (∥ c)", "relative_intensity": 5, "raman_active": true, "kinetic_energy": "Cu 45%, Ge 22%, Zn 22%"}, {"frequency_cm-1": 175, "symmetry": "B2 (∥ b)", "relative_intensity": 0, "raman_active": true, "kinetic_energy": "Cu 31%, Ge 31%, Zn 19%"}, {"frequency_cm-1": 182, "symmetry": "B1 (∥ a)", "relative_intensity": 10, "raman_active": true, "kinetic_energy": "Se 70%, Cu 16%"}, {"frequency_cm-1": 183, "symmetry": "A2", "relative_intensity": null, "raman_active": true, "kinetic_energy": "Se 65%, Cu 33%"}, {"frequency_cm-1": 186, "symmetry": "A1 (∥ c)", "relative_intensity": 31, "raman_active": true, "kinetic_energy": "Se 57%, Cu 29%"}, {"frequency_cm-1": 189, "symmetry": "B2 (∥ b)", "relative_intensity": 8, "raman_active": true, "kinetic_energy": "Se 72%, Cu 17%"}, {"frequency_cm-1": 191, "symmetry": "A2", "relative_intensity": null, "raman_active": true, "kinetic_energy": "Se 58%, Zn 41%"}, {"frequency_cm-1": 196, "symmetry": "B1 (∥ a)", "relative_intensity": 54, "raman_active": true, "kinetic_energy": "Se 64%, Zn 27%"}, {"frequency_cm-1": 206, "symmetry": "A1 (∥ c)", "relative_intensity": 0, "raman_active": true, "kinetic_energy": "Se 72%, Zn 23%"}, {"frequency_cm-1": 211, "symmetry": "B2 (∥ b)", "relative_intensity": 7, "raman_active": true, "kinetic_energy": "Se 65%, Zn 23%"}, {"frequency_cm-1": 238, "symmetry": "B2 (∥ b)", "relative_intensity": 9, "raman_active": true, "kinetic_energy": "Se 46%, Ge 27%, S 20%"}, {"frequency_cm-1": 242, "symmetry": "A1 (∥ c)", "relative_intensity": 4, "raman_active": true, "kinetic_energy": "Se 52%, Ge 28%"}, {"frequency_cm-1": 263, "symmetry": "A2", "relative_intensity": null, "raman_active": true, "kinetic_energy": "S 44%, Ge 25%, Se 17%", "motion": "stretches Cu–S"}, {"frequency_cm-1": 263, "symmetry": "B1 (∥ a)", "relative_intensity": 100, "raman_active": true, "kinetic_energy": "Ge 53%, Se 29%"}, {"frequency_cm-1": 265, "symmetry": "B1 (∥ a)", "relative_intensity": 0, "raman_active": true, "kinetic_energy": "S 63%, Cu 18%", "motion": "stretches Cu–S"}, {"frequency_cm-1": 266, "symmetry": "A2", "relative_intensity": null, "raman_active": true, "kinetic_energy": "S 37%, Ge 30%, Se 23%", "motion": "stretches Cu–S"}, {"frequency_cm-1": 277, "symmetry": "A1 (∥ c)", "relative_intensity": 27, "raman_active": true, "kinetic_energy": "S 85%"}, {"frequency_cm-1": 289, "symmetry": "B2 (∥ b)", "relative_intensity": 33, "raman_active": true, "kinetic_energy": "S 79%"}, {"frequency_cm-1": 303, "symmetry": "B2 (∥ b)", "relative_intensity": 20, "raman_active": true, "kinetic_energy": "S 81%, Zn 17%"}, {"frequency_cm-1": 304, "symmetry": "A1 (∥ c)", "relative_intensity": 90, "raman_active": true, "kinetic_energy": "S 79%, Zn 16%"}, {"frequency_cm-1": 305, "symmetry": "B1 (∥ a)", "relative_intensity": 0, "raman_active": true, "kinetic_energy": "S 92%", "motion": "stretches Cu–S"}, {"frequency_cm-1": 309, "symmetry": "A2", "relative_intensity": null, "raman_active": true, "kinetic_energy": "S 87%", "motion": "stretches Cu–S"}, {"frequency_cm-1": 339, "symmetry": "A1 (∥ c)", "relative_intensity": 32, "raman_active": true, "kinetic_energy": "S 78%, Ge 20%", "motion": "stretches Ge–S"}, {"frequency_cm-1": 346, "symmetry": "B2 (∥ b)", "relative_intensity": 47, "raman_active": true, "kinetic_energy": "S 74%, Ge 23%", "motion": "stretches Ge–S"}, {"frequency_cm-1": 362, "symmetry": "A1 (∥ c)", "relative_intensity": 90, "raman_active": true, "kinetic_energy": "S 73%, Ge 26%", "motion": "stretches Ge–S"}, {"frequency_cm-1": 362, "symmetry": "B2 (∥ b)", "relative_intensity": 87, "raman_active": true, "kinetic_energy": "S 70%, Ge 30%", "motion": "stretches Ge–S"}]}, "structure": {"cell": {"a": 7.672, "b": 6.646, "c": 6.309}, "sites": [["Cu", "4b", 0.249, 0.1895, 0], ["Zn", "2a", 0, 0.3541, 0.485], ["Ge", "2a", 0, 0.6616, 0.9889], ["Se", "4b", 0.2479, 0.8385, 0.1195], ["S", "2a", 0, 0.3431, 0.1126], ["S", "2a", 0, 0.6768, 0.6288]], "relaxed_in": "r²SCAN", "starting_structure": "a calculated one from the Materials Project"}, "ground_state": {"method": "r²SCAN", "program": "dft", "energy_above_hull_meV_per_atom": 7, "magnetic_order": "none"}, "notes_on_the_results": {"notes": ["The second strongest line, at 304 cm⁻¹, is 90% as strong as the strongest, so a small error could make them change places.", "The Born charges, as means over directions and each element's atoms, are 0.71 for Cu, 2.09 for Zn, 2.70 for Ge, −1.44 for Se and −1.67 for S. A line's dipole needn't follow from the mean Born charges, since their principal values run from −2.18 to −0.91 for Se and from −2.83 to −0.83 for S.", "The remaining notes are on the crystal's structure and ground state.", "Learned potentials relaxed some other structures of this formula and put them higher, and DFT didn't calculate them, so one may still be lower."]}, "run_times": {"this_property": ["r²SCAN DFPT Γ-point phonons, permittivity and Born charges with their ground state (16 atoms, 120 k-points, further k-points of its own for the field's response): 3.0 min on 16 vCPUs (AMD EPYC)."]}}